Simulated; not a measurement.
{"formula": "Rb2PdBr2Cl2", "space_group": "Pmm2", "property": "Bader charges", "method": {"name": "r²SCAN+rVV10, with Bader's analysis of the density", "program": "our DFT code", "known_error": "In our tests on over 100 crystals, our DFT code's and VASP's mean charges of an element differed by 0.01 e in the median, and by about 0.3 e at most, in perchlorates, where our DFT code's match a calculation with all the electrons."}, "notes": ["A Bader charge is not an oxidation state: in a salt it's usually smaller, and in an alloy it also counts how the atoms share the space.", "Our own script averages the atoms' charges, and gives any maximum of the density on a bond between two like atoms of a non-metal or metalloid to those atoms.", "The remaining notes are on the crystal's structure and ground state.", "In our tests on compounds of Rh, Ir, Pd, Pt or Au with oxygen or a halogen, the gap in r²SCAN+rVV10 was typically 30 to 50% narrower than HSE06's, which may itself be too wide."], "values": {"mean_charges_e": {"Rb": 0.86, "Pd": 0.54, "Br": -0.51, "Cl": -0.61}, "mean_basin_volumes_Å3": {"Rb": 27.2, "Pd": 23.2, "Br": 37.5, "Cl": 31.8}}, "structure": {"cell": {"a": 4.348, "b": 7.353, "c": 7.343}, "sites": [["Rb", "1a", 0, 0, 0], ["Rb", "1b", 0, 0.5, 0.459], ["Pd", "1c", 0.5, 0, 0.4817], ["Br", "2h", 0.5, 0.2353, 0.7164], ["Cl", "2h", 0.5, 0.2245, 0.2565]], "relaxed_in": "r²SCAN+rVV10", "starting_structure": "a calculated one from the Open Quantum Materials Database"}, "ground_state": {"method": "r²SCAN+rVV10", "program": "our DFT code", "energy_above_hull_meV_per_atom": 1, "magnetic_order": "none"}, "notes_on_the_results": {"notes": ["The basins leave out 8% of the cell, where the density is under 0.001 electrons per bohr³."]}, "run_times": {"this_property": ["Our DFT code, r²SCAN+rVV10 single point with Bader charges (7 atoms, 160 k-points): 37 s on 4 vCPUs (Intel Xeon)."]}}